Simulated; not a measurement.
{"series": "Interstitials at interface 1, in a stack of monoclinic HfO₂(001) between TiN(111) electrodes, by the element", "what_changes": "the element", "about": "These values are gathered from the members' own records, and the series may have further members that aren't given here. A pair of members is compared in the methods that have both. The methods disagree on it if two put it in opposite orders, each by more than any stated margin, and it's otherwise too close to tell if one is within that margin. Signs are counted likewise. A percentage is null where the mean size is within the margin. Agreement between methods doesn't show that they're right.", "quantities": [{"quantity": "the formation energy at the electrode's Fermi level, with atoms from their elements, in eV", "methods_and_checks": ["Plane-wave PAW DFT, with waves that fade out about a cutoff of 510 eV and end at 561, a shifted 2×2×1 k-mesh and 0.2 eV of Gaussian smearing, extrapolated to none. The meta-GGA r²SCAN relaxed all the atoms, and so did the screened hybrid HSE06 for a defect that was put over 3.5 Å into the oxide. The other values, with the meta-GGA LAK's and the GGA PBEsol's, are single points on r²SCAN's structures. Each functional's last run had a search for lower electronic states, and a free spin unless a note says otherwise. A hybrid gives the oxide the widest gap of these, and is the least suited to the metal. Against 10 measured barriers for electrons, in stacks with stoichiometric interfaces, HSE06 was 1.34 eV off on average (42% of their size), mostly too low. That failed our check, as it did no better between like cases than predicting no change. Against 8 measured barriers for electrons, in stacks with oxidised interfaces, HSE06 was 0.80 eV off on average (25% of their size), mostly too low. That failed our check, as it did no better between like cases than predicting no change. A defect's shift of the barrier had the measured sign in 9 of 9 cases in HSE06, as a median over sites, though 7 of those medians were under 0.1 eV. No formation energy or size of a shift was checked. The cell is neutral, so any charge on the defect comes from the electrodes, whose Fermi level sets it. Every value is for this cell's 6.3 × 10¹³ defects per cm², with no correction to a lone defect. Inside the oxide that density favours smaller charges, lowers a positive defect's levels and raises a negative one's. No value has vibrations or temperature."], "members": [{"member": "F, 1.3 Å from the electrode's outer plane at interface 1", "note": "In PBEsol the oxide's inner atoms hold a little charge at the Fermi level, in the tails of the electrode's states or in states of their own.", "LAK": -4.5, "r²SCAN": -4.55, "PBEsol": -4.23}, {"member": "H, 0.9 Å from the electrode's outer plane at interface 1", "note": "In PBEsol the oxide's inner atoms hold a little charge at the Fermi level, in the tails of the electrode's states or in states of their own.", "LAK": -0.63, "r²SCAN": -0.67, "PBEsol": -0.74}, {"member": "N, 1.4 Å from the electrode's outer plane at interface 1", "note": "In PBEsol the oxide's inner atoms hold a little charge at the Fermi level, in the tails of the electrode's states or in states of their own. In HSE06 the spins of far atoms differ from the clean stack's, which adds noise to that energy.", "HSE06": -3.01, "LAK": -2.97, "r²SCAN": -3.24, "PBEsol": -3.08}, {"member": "O, 0.9 Å from the electrode's outer plane at interface 1", "note": "In PBEsol the oxide's inner atoms hold a little charge at the Fermi level, in the tails of the electrode's states or in states of their own. In HSE06 the spins of far atoms differ from the clean stack's, which adds noise to that energy.", "HSE06": -5.06, "LAK": -5.16, "r²SCAN": -5.35, "PBEsol": -5.13}], "agreement": {"margin": 0.05, "all methods": {"on_each_member's_sign": {"agree": 4, "disagree": 0}, "on_each_pair's_order": {"agree": 6, "disagree": 0}}, "r²SCAN against LAK": {"on_each_member's_sign": {"agree": 4, "disagree": 0}, "on_each_pair's_order": {"agree": 6, "disagree": 0}, "mean_difference": -0.137, "mean_absolute_difference_as_percent_of_the_mean_size": 4.1, "mean_absolute_difference_in_changes_between_members_as_percent_of_their_mean_size": 5.5}, "PBEsol against LAK": {"on_each_member's_sign": {"agree": 4, "disagree": 0}, "on_each_pair's_order": {"agree": 6, "disagree": 0}, "mean_difference": 0.02, "mean_absolute_difference_as_percent_of_the_mean_size": 3.9, "mean_absolute_difference_in_changes_between_members_as_percent_of_their_mean_size": 8.5}, "HSE06 against LAK": {"on_each_member's_sign": {"agree": 2, "disagree": 0}, "on_each_pair's_order": {"agree": 1, "disagree": 0}, "mean_difference": 0.03, "mean_absolute_difference_as_percent_of_the_mean_size": 1.7, "mean_absolute_difference_in_changes_between_members_as_percent_of_their_mean_size": 6.4}}}, {"quantity": "the shift of the electron barrier at the nearer interface, in eV", "methods_and_checks": ["Plane-wave PAW DFT, with waves that fade out about a cutoff of 510 eV and end at 561, a shifted 2×2×1 k-mesh and 0.2 eV of Gaussian smearing, extrapolated to none. The meta-GGA r²SCAN relaxed all the atoms, and so did the screened hybrid HSE06 for a defect that was put over 3.5 Å into the oxide. The other values, with the meta-GGA LAK's and the GGA PBEsol's, are single points on r²SCAN's structures. Each functional's last run had a search for lower electronic states, and a free spin unless a note says otherwise. A hybrid gives the oxide the widest gap of these, and is the least suited to the metal. Against 10 measured barriers for electrons, in stacks with stoichiometric interfaces, HSE06 was 1.34 eV off on average (42% of their size), mostly too low. That failed our check, as it did no better between like cases than predicting no change. Against 8 measured barriers for electrons, in stacks with oxidised interfaces, HSE06 was 0.80 eV off on average (25% of their size), mostly too low. That failed our check, as it did no better between like cases than predicting no change. A defect's shift of the barrier had the measured sign in 9 of 9 cases in HSE06, as a median over sites, though 7 of those medians were under 0.1 eV. No formation energy or size of a shift was checked. The cell is neutral, so any charge on the defect comes from the electrodes, whose Fermi level sets it. Every value is for this cell's 6.3 × 10¹³ defects per cm², with no correction to a lone defect. Inside the oxide that density favours smaller charges, lowers a positive defect's levels and raises a negative one's. No value has vibrations or temperature."], "members": [{"member": "F, 1.3 Å from the electrode's outer plane at interface 1", "note": "In PBEsol the oxide's inner atoms hold a little charge at the Fermi level, in the tails of the electrode's states or in states of their own.", "LAK": -0.07, "r²SCAN": -0.07, "PBEsol": -0.06}, {"member": "H, 0.9 Å from the electrode's outer plane at interface 1", "note": "In PBEsol the oxide's inner atoms hold a little charge at the Fermi level, in the tails of the electrode's states or in states of their own.", "LAK": -0.01, "r²SCAN": -0.01, "PBEsol": -0.01}, {"member": "N, 1.4 Å from the electrode's outer plane at interface 1", "note": "In PBEsol the oxide's inner atoms hold a little charge at the Fermi level, in the tails of the electrode's states or in states of their own. In HSE06 the spins of far atoms differ from the clean stack's, which adds noise to that energy.", "HSE06": -0.04, "LAK": -0.04, "r²SCAN": -0.03, "PBEsol": -0.02}, {"member": "O, 0.9 Å from the electrode's outer plane at interface 1", "note": "In PBEsol the oxide's inner atoms hold a little charge at the Fermi level, in the tails of the electrode's states or in states of their own. In HSE06 the spins of far atoms differ from the clean stack's, which adds noise to that energy.", "HSE06": 0.04, "LAK": 0.04, "r²SCAN": 0.04, "PBEsol": 0.04}], "agreement": {"margin": 0.02, "all methods": {"on_each_member's_sign": {"agree": 2, "disagree": 0, "too_close_to_tell": 2}, "on_each_pair's_order": {"agree": 5, "disagree": 0, "too_close_to_tell": 1}}, "r²SCAN against LAK": {"on_each_member's_sign": {"agree": 3, "disagree": 0, "too_close_to_tell": 1}, "on_each_pair's_order": {"agree": 5, "disagree": 0, "too_close_to_tell": 1}, "mean_difference": 0.0025, "mean_absolute_difference_as_percent_of_the_mean_size": 6.3, "mean_absolute_difference_in_changes_between_members_as_percent_of_their_mean_size": 8.3}, "PBEsol against LAK": {"on_each_member's_sign": {"agree": 2, "disagree": 0, "too_close_to_tell": 2}, "on_each_pair's_order": {"agree": 5, "disagree": 0, "too_close_to_tell": 1}, "mean_difference": 0.0075, "mean_absolute_difference_as_percent_of_the_mean_size": 18.8, "mean_absolute_difference_in_changes_between_members_as_percent_of_their_mean_size": 19.4}, "HSE06 against LAK": {"on_each_member's_sign": {"agree": 2, "disagree": 0}, "on_each_pair's_order": {"agree": 1, "disagree": 0}, "mean_difference": 0.0, "mean_absolute_difference_as_percent_of_the_mean_size": 0.0, "mean_absolute_difference_in_changes_between_members_as_percent_of_their_mean_size": 0.0}}}]}